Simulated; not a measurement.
{"material": "amorphous Mg₀.₅Zn₀.₅O₀.₇₃N₀.₁₈ on 4H-SiC", "family": "amorphous insulators on GaN and silicon carbide", "design": {"channel": "4H-SiC", "host": "Mg", "guest": "Zn", "share": 0.5, "nitrogen": 0.2}, "what": "band alignment of amorphous Mg₀.₅Zn₀.₅O₀.₇₃N₀.₁₈ on 4H-SiC(0001)", "method": "The line-up is the mean of 10 stacks in r²SCAN, and the insulator's edges are the median of 6 vibrating cells in dielectric-dependent PBE0. All were quenched with the learned potential PET-MAD. The channel's edges are HSE06's, with spin–orbit coupling. The code is our DFT code, but for the channel's lattice and spin–orbit shift and the permittivity, which are VASP's. The interfaces are abrupt, with no interlayer. A stack has a gap if r²SCAN gives it over 0.3 eV at its one k-point. The others are averaged in, and the barriers are unsound if they are the majority. The optical permittivity is from r²SCAN in VASP.", "check_against_measurements": {"summary": "Barriers for holes were compared with 18 photoemission values from three groups, mostly of simple oxides on GaN. A change of insulator within one group's values was 0.63 eV off, against 1.03 eV for predicting no change, but among the metal oxides alone it was hardly better than predicting no change. Barriers for electrons failed the same check (1.6 eV off, no better than no change), and oxynitrides, the interface's own dipole and the other properties are unchecked.", "properties": {"barrier for holes": {"bar": "missed, with an error in a change of 0.63 eV, where 0.5 was allowed and predicting no change gives 1.03", "least_change_taken_as_resolved": "0.65 eV"}}, "failed": {"barrier for electrons": "an error in a change of 1.63 eV, against a bar of 0.50 and 1.60 for predicting no change"}}, "known_limit": "Against 12 measured cases on GaN and SiC, ten of this method's conduction edges were within about 0.8 eV, as often high as low. MgO's was about 3 eV too low, and that of an oxide of Al and Ti 1.5 eV too high. So a change in the barrier for electrons between insulators was no better than predicting none.", "caveats": ["By our own rule, a cell is partly crystallised if its cations' strongest Bragg peak is over half a perfect crystal's. Glassy ones have 0.15 to 0.4 of it, and some lie between.", "The hybrid's gaps of these glasses can miss those of real films by about 2 eV either way. Silica's is 9.9 eV against a measured 8.9 (Afanas'ev and Stesmans, 2000), and MgO's barriers on GaN are 2.3 eV for holes and 0.1 for electrons, against a measured 1.2 and 2.8 (Supardan and colleagues, 2019)."], "percent_of_stacks_with_a_gap": 30.0, "channel_gap_ev": 3.137, "values": {"electron_barrier_ev": null, "hole_barrier_ev": null, "insulator_gap_ev": 3.026, "density_g_cm3": 4.023, "optical_permittivity": 3.983}, "standard_errors_of_sampling": {"electron_barrier_ev": null, "hole_barrier_ev": 0.124, "insulator_gap_ev": 0.058, "density_g_cm3": 0.039, "optical_permittivity": 0.027}, "partly_crystallised_but_counted_with_the_rest": {"stacks": "0 of 10", "cells_of_the_glass": "0 of 6"}, "definitions": "The barrier for holes is the channel's valence edge less the insulator's, and that for electrons is the insulator's conduction edge less the channel's. By our own rule, the glass's valence edge passes over one filled level for every 20 anions, which in oxides usually puts it 0.2 to 0.7 eV under the highest, and with nitrogen can put it further. Its conduction edge passes over up to as many empty levels that are spread over fewer than ten atoms.", "notes_on_the_results": {"why_null": "On GaN, this method put the conduction edge about 3 eV too low for MgO, and 1.5 eV too high for an oxide of Al and Ti, so it gives no barrier for electrons for insulators like those. Most of this design's stacks have no gap, so charge can cross their interfaces and pin the line-up. The mean barriers are left null, as are those of each stack with no gap."}, "run_times": ["r²SCAN and HSE06 on the channel's crystal in our DFT code (8 atoms): 8 s on 16 vCPUs (Intel Xeon).", "melt, quench and vibrations of the glass with PET-MAD, 6 runs (141 atoms): 3,472 to 3,669 s each on 4 vCPUs (AMD EPYC).", "r²SCAN relaxation of the glass in our DFT code, 6 runs (141 atoms): 331 to 997 s each on 16 vCPUs (AMD EPYC, Intel Xeon).", "levels of the glass in our DFT code, once with HSE06 and twice with dielectric-dependent PBE0, 6 runs (141 atoms): 510 to 981 s each on 16 vCPUs (AMD EPYC, Intel Xeon).", "melt and quench of the insulator on the channel with PET-MAD, 10 runs (309 atoms): 770 to 2,402 s each on 16 vCPUs (AMD EPYC, Intel Xeon).", "r²SCAN relaxation of the stack in our DFT code, 10 runs (405 atoms): 262 to 805 s each on 16 vCPUs (AMD EPYC, Intel Xeon)."]}